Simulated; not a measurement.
{"molecule": "NbF5(thf)", "what": "How pentafluoro(tetrahydrofuran)niobium ionises, takes up an electron and breaks into ions, in the gas", "formula": "C4H8F5NbO", "ligands": {"thf": "tetrahydrofuran"}, "about": "Each species is calculated as one molecule in vacuum, in its lowest form found. Molecules are chosen to fill series, and some have never been made.", "series": ["The ions of NbF5L (L neutral), in the gas", "Ions by the loss of F from NbF5L (L neutral), in the gas", "Ions by the loss of L from NbF5L (L neutral), in the gas"], "method": {"program": "PySCF 2.15.1, with density fitting. Our own code converges most of its orbitals, by direct minimisation, moves the atoms, and does some of its sums in a faster order.", "structures": "Relaxed in ωB97X-D3(BJ) and def2-TZVP (def2-SVP on C and H past 12 atoms), with core potentials beyond Kr, and with diffuse s and p functions for an anion. Differences of its forces gave the harmonic vibrations. Hirshfeld's charges and spins rest on spherical, spin-restricted Hartree–Fock atoms in their ground configurations, with fractional fillings.", "search": "A neutral's shapes, conformers and spins were searched with the learned potential OrbMol-v2, and then with DFT. Each ion was relaxed in its likely spins, first in def2-SVP, from the neutral's structure, from forms that the potential proposed and, with up to 8 atoms, from stretched and bent ones. It's the lowest form that any start reached, even if its bonds changed. Other isomers weren't searched for, and may lie lower.", "energies": "Differences of single points on those structures, with all electrons and scalar relativity (X2C), in x2c-TZVPPall with diffuse s, p and d functions (on H, x2c-TZVPall with a diffuse s). Each electronic state is the lowest found in ωB97X-D3(BJ), and the other methods start from it. Open shells are unrestricted, and so is a singlet where that was found to lower it. The main method is ωB97M-V, whose VV10 term is added after convergence, and B2GP-PLYP is a double hybrid. Each species has the spin that is lowest in ωB97M-V, unless all three other functionals put another lower. PBE0, and r²SCAN more so, tend to spread a hole or an extra electron too widely, which makes such ions too stable. An anion counts only if it holds its electron, in ωB97M-V and at its own structure, since the energy of one that doesn't depends on the basis.", "shared_terms": "Every method's value includes the same spin–orbit shift, from two-component X2C with Boettger's screening, in a split-valence basis, with 30% exact and 70% non-collinear Slater exchange, whose spin part is scaled where a transition metal's spin would otherwise change. In tests that scaling itself lowered a state by up to 0.14 eV (2% of an ionisation energy), and which states had it isn't recorded. The shift can also miss much of a degenerate level's lowering, which matters most in small radicals of heavy metals. Adiabatic values and thresholds are for 0 K, with the same unscaled zero-point energies. Vertical ones have none. An affinity is positive where the anion lies below the neutral.", "neutrals_whose_search_was_refined_in_PBE0-D3(BJ)_in_dft": ["NbF5(thf)", "NbF5", "THF"]}, "checks_against_measurements": ["On 24 measured vertical ionisation energies of transition metals' compounds (d⁰ and d¹⁰ halides and oxides, metallocenes and two carbonyls), ωB97M-V is off by a mean of 0.22 eV (2.3%), which passes the limit of 5% that was set beforehand, as do its trends. It had no case like this one, so this counts as unchecked.", "On 23 measured adiabatic ionisation energies of transition metals' compounds (small oxides, carbonyls, Cp compounds and three monofluorides), ωB97M-V is off by a mean of 0.22 eV (2.9%), which passes the limit of 5% that was set beforehand, as do its trends. It had no case like this one, so this counts as unchecked.", "On 36 measured adiabatic electron affinities of transition metals' compounds (mostly oxides and carbonyls, with only two halides), ωB97M-V is off by a mean of 0.20 eV (9.8%), which passes the limit of 12% that was set beforehand, as do its trends. It had no case like this one, so this counts as unchecked.", "On 14 measured vertical detachment energies (two thirds of them of metal halides' closed-shell anions), ωB97M-V is off by a mean of 0.13 eV (2.7%), but that is too few to judge. It gave no value for 1 more. Its mean signed error is -2.0%, and its largest is 0.22 eV. Its differences between related molecules are 17% off, and 5 of the 5 that are clearly not zero have the right sign. The other methods' mean errors are PBE0-D3(BJ) 11.1% on 14, r²SCAN-D4 15.0% on 14, B2GP-PLYP-D3(BJ) 5.4% on 14, CCSD(T) 1.2% on 14.", "On 16 measured thresholds of dissociative ionisation (of halomethanes, three hydrides and three carbonyls), ωB97M-V is off by a mean of 0.25 eV (2.1%), which passes the limit of 3% that was set beforehand, as do its trends. It had no case like this one, so this counts as unchecked.", "Vertical affinities and the other thresholds have no check of their own."], "check_of_the_search": "120 of these molecules, of up to 25 atoms, were drawn at random and calculated again from other starts, with twice the search. Of 63 main-group ones, 59 kept their ionisation energies and adiabatic affinity within 0.05 eV (about 0.5% of an ionisation energy), and in 1 a value changed by over 0.2 eV or only one search found the ion. Of 57 with a transition metal, 54 kept their ionisation energies and adiabatic affinity within 0.05 eV (about 0.5% of an ionisation energy), and in none a value changed by over 0.2 eV or only one search found the ion.", "check_in_a_second_code": "Psi4 1.11 repeated ωB97M-V's single points for 56 small molecules drawn at random, from its own first guess and with no search for the electronic state. Of 99 adiabatic ionisation energies and affinities, 88 agree within 0.02 eV (about 0.2% of an ionisation energy, or 1% of an affinity), and 9 differ by over 0.1 eV. In 8 of those Psi4's total energies are the higher, as they would be if it stopped in a higher state. The median difference is 0.3 meV. ", "ionisation": {"vertical_ionisation_energy": {"eV": {"ωB97M-V": 11.2, "PBE0-D3(BJ)": 10.97, "r²SCAN-D4": 10.7, "B2GP-PLYP-D3(BJ)": 11.3}, "agreement": "They agree on its sign, and span 0.60 eV (5% of ωB97M-V's).", "of_which_eV": {"spin–orbit": 0.0}}, "adiabatic_ionisation_energy": {"the_ion_is": "loosely held pieces", "eV": {"ωB97M-V": 10.08, "PBE0-D3(BJ)": 9.81, "r²SCAN-D4": 9.73, "B2GP-PLYP-D3(BJ)": 10.23}, "agreement": "They agree on its sign, and span 0.50 eV (5% of ωB97M-V's).", "of_which_eV": {"zero-point": -0.13, "spin–orbit": 0.0}}, "the_ion's_relaxation_from_the_neutral's_structure_in_ωB97M-V_eV": -0.98, "the_orbital_that_is_emptied_in_ωB97M-V": {"percent_on": {"O 2p": 59, "H 1s": 22, "C 2p": 14}, "rms_radius_Å": 1.6, "without_that_electron_it_is_a": "doublet"}, "notes": ["NbF5(thf)⁺ has 1 stretched or broken Nb–O bond (4.42 Å). Without the long bond, its pieces are NbF5 (Hirshfeld charge +0.08) and C4H8O (Hirshfeld charge +0.92).", "A spectrum is unlikely to show the adiabatic value, since that form is so unlike the neutral, and a barrier may lie between them.", "In the search's def2-SVP, the lowest form with the neutral's bonds is a doublet 0.1 eV higher, which may not be a minimum."]}, "attachment": {"vertical_electron_affinity": {"eV": {"ωB97M-V": 0.54, "PBE0-D3(BJ)": 0.51, "r²SCAN-D4": 0.44, "B2GP-PLYP-D3(BJ)": 0.42}, "agreement": "They agree on its sign, and span 0.12 eV (22% of ωB97M-V's).", "of_which_eV": {"spin–orbit": 0.01}}, "adiabatic_electron_affinity": {"eV": {"ωB97M-V": 1.41, "PBE0-D3(BJ)": 1.23, "r²SCAN-D4": 0.99, "B2GP-PLYP-D3(BJ)": 1.27}, "agreement": "They agree on its sign, and span 0.42 eV (30% of ωB97M-V's).", "of_which_eV": {"zero-point": 0.05, "spin–orbit": 0.01}}, "anion's_vertical_detachment_energy": {"eV": {"ωB97M-V": 2.22, "PBE0-D3(BJ)": 2.07, "r²SCAN-D4": 1.68, "B2GP-PLYP-D3(BJ)": 2.04}, "agreement": "They agree on its sign, and span 0.54 eV (24% of ωB97M-V's).", "of_which_eV": {"spin–orbit": 0.01}}, "the_ion's_relaxation_from_the_neutral's_structure_in_ωB97M-V_eV": -0.83, "the_extra_electron's_orbital_in_the_relaxed_anion_in_ωB97M-V": {"percent_on": {"Nb 4d": 71, "F 2p": 20, "beyond the free atoms' filled and partly filled shells": 9}, "rms_radius_Å": 1.3, "without_that_electron_it_is_a": "singlet"}}, "breaking": {"a_threshold_is": "The least energy that an electron has to bring, for two parts at rest in their lowest forms. An ion can appear later than that, since no barrier or rate of breaking is calculated, and attachment happens only at the molecule's resonances, which aren't calculated either. A negative threshold means that the step gives out energy. To break a bond into neutrals or an ion pair, an electron usually has to excite the molecule first, which can take several eV more than the energy given. Only the breaks that are listed were calculated, and another, such as one within a ligand or the loss of H2 or HX, may need less.", "breaks": [{"parts": [{"species": "NbF4(thf)", "name": "tetrafluoro(tetrahydrofuran)niobium", "spins": {"NbF4(thf)": "doublet"}, "notes": ["Its ions weren't calculated here."]}, {"species": "F", "name": "fluorine atom", "spins": {"F": "doublet", "F⁺": "triplet", "F⁻": "singlet"}, "in_ωB97M-V_eV": {"adiabatic ionisation energy": 17.43, "adiabatic electron affinity": 3.34}}], "thresholds": [{"bond dissociation energy at 0 K": "NbF5(thf) → NbF4(thf) + F", "eV": {"ωB97M-V": 5.37, "PBE0-D3(BJ)": 5.29, "r²SCAN-D4": 5.69, "B2GP-PLYP-D3(BJ)": 5.45}, "agreement": "They agree on its sign, and span 0.40 eV (7% of ωB97M-V's).", "of_which_eV": {"zero-point": -0.1, "spin–orbit": -0.01}}, {"dissociative ionisation": "e⁻ + NbF5(thf) → NbF4(thf) + F⁺ + 2 e⁻", "eV": {"ωB97M-V": 22.8, "PBE0-D3(BJ)": 22.72, "r²SCAN-D4": 23.21, "B2GP-PLYP-D3(BJ)": 22.82}, "agreement": "They agree on its sign, and span 0.49 eV (2% of ωB97M-V's).", "of_which_eV": {"zero-point": -0.1, "spin–orbit": 0.0}, "dissociation_energy_of_NbF5(thf)⁺_into_these_in_ωB97M-V_eV": 12.71}, {"dissociative attachment": "e⁻ + NbF5(thf) → NbF4(thf) + F⁻", "eV": {"ωB97M-V": 2.03, "PBE0-D3(BJ)": 2.07, "r²SCAN-D4": 2.4, "B2GP-PLYP-D3(BJ)": 2.1}, "agreement": "They agree on its sign, and span 0.37 eV (18% of ωB97M-V's).", "of_which_eV": {"zero-point": -0.1, "spin–orbit": 0.0}, "dissociation_energy_of_NbF5(thf)⁻_into_these_in_ωB97M-V_eV": 3.45}]}, {"parts": [{"species": "NbF5", "name": "niobium pentafluoride", "spins": {"NbF5": "singlet", "NbF5⁺": "doublet", "NbF5⁻": "doublet"}, "in_ωB97M-V_eV": {"adiabatic ionisation energy": 13.22, "adiabatic electron affinity": 1.96}}, {"species": "THF", "name": "tetrahydrofuran", "spins": {"THF": "singlet", "THF⁺": "doublet"}, "in_ωB97M-V_eV": {"adiabatic ionisation energy": 9.22}, "notes": ["No form of THF⁻ was found that holds its electron and lies less than 1 eV above THF, in ωB97X-D3(BJ) and without zero-point energy."]}], "thresholds": [{"bond dissociation energy at 0 K": "NbF5(thf) → NbF5 + THF", "eV": {"ωB97M-V": 1.19, "PBE0-D3(BJ)": 1.07, "r²SCAN-D4": 1.13, "B2GP-PLYP-D3(BJ)": 1.25}, "agreement": "They agree on its sign, and span 0.18 eV (15% of ωB97M-V's).", "of_which_eV": {"zero-point": -0.07, "spin–orbit": 0.0}}, {"dissociative ionisation": "e⁻ + NbF5(thf) → NbF5⁺ + THF + 2 e⁻", "eV": {"ωB97M-V": 14.41, "PBE0-D3(BJ)": 14.21, "r²SCAN-D4": 14.34, "B2GP-PLYP-D3(BJ)": 14.48}, "agreement": "They agree on its sign, and span 0.27 eV (2% of ωB97M-V's).", "of_which_eV": {"zero-point": -0.09, "spin–orbit": 0.0}, "dissociation_energy_of_NbF5(thf)⁺_into_these_in_ωB97M-V_eV": 4.33}, {"dissociative ionisation": "e⁻ + NbF5(thf) → NbF5 + THF⁺ + 2 e⁻", "eV": {"ωB97M-V": 10.41, "PBE0-D3(BJ)": 10.13, "r²SCAN-D4": 10.05, "B2GP-PLYP-D3(BJ)": 10.57}, "agreement": "They agree on its sign, and span 0.52 eV (5% of ωB97M-V's).", "of_which_eV": {"zero-point": -0.16, "spin–orbit": 0.0}, "dissociation_energy_of_NbF5(thf)⁺_into_these_in_ωB97M-V_eV": 0.33}, {"dissociative attachment": "e⁻ + NbF5(thf) → NbF5⁻ + THF", "eV": {"ωB97M-V": -0.76, "PBE0-D3(BJ)": -0.73, "r²SCAN-D4": -0.4, "B2GP-PLYP-D3(BJ)": -0.61}, "agreement": "They agree on its sign, and span 0.36 eV (47% of ωB97M-V's).", "of_which_eV": {"zero-point": -0.13, "spin–orbit": -0.01}, "dissociation_energy_of_NbF5(thf)⁻_into_these_in_ωB97M-V_eV": 0.65}, {"ion pair": "e⁻ + NbF5(thf) → NbF5⁻ + THF⁺ + e⁻", "eV": {"ωB97M-V": 8.46, "PBE0-D3(BJ)": 8.33, "r²SCAN-D4": 8.51, "B2GP-PLYP-D3(BJ)": 8.72}, "agreement": "They agree on its sign, and span 0.39 eV (5% of ωB97M-V's).", "of_which_eV": {"zero-point": -0.22, "spin–orbit": -0.01}}]}], "notes": ["Some or all of the channels that give an ion of NbF4(thf) are missing here, and they may need much less than those given."]}, "structures": [{"species": "NbF5(thf)", "spin": "singlet", "in_ωB97X-D3(BJ)": {"parts": [{"part": "Nb", "count": 1, "Hirshfeld_charge_e": 1.03}, {"part": "F", "count": 1, "distances_Å": {"Nb–F": 1.84}, "Hirshfeld_charge_e": -0.23}, {"part": "F", "count": 4, "distances_Å": {"Nb–F": 1.878}, "Hirshfeld_charge_e": -0.27}, {"part": "thf", "count": 1, "distances_Å": {"Nb–O": 2.204}, "Hirshfeld_charge_e": 0.27}], "angles_degrees": {"F–Nb–F": [88, 89, 90, 97, 99, 162, 165], "F–Nb–O": [81, 83, 180]}, "zero_point_energy_eV": 3.585, "atoms_Å": "Nb 0.000 0.000 0.000; F 0.856 -1.624 0.117; F -1.758 -0.660 -0.058; F -0.027 0.175 -1.868; F 1.535 1.082 0.026; F -0.246 0.333 1.830; C -2.686 3.593 0.034; C -1.455 4.200 -0.648; C -0.704 2.967 -1.131; O -1.022 1.948 -0.143; C -2.108 2.369 0.728; H -3.433 3.291 -0.717; H -3.170 4.278 0.744; H -1.706 4.877 -1.477; H -0.846 4.759 0.080; H -1.057 2.604 -2.108; H 0.389 3.074 -1.155; H -2.802 1.524 0.823; H -1.674 2.599 1.713"}}, {"species": "NbF5(thf)⁺", "spin": "doublet", "⟨S²⟩_in_ωB97M-V": 0.75, "starts_relaxed": {"by the learned potential": 19, "by DFT": 3}, "in_ωB97X-D3(BJ)": {"parts": [{"part": "Nb", "count": 1, "Hirshfeld_charge_e": 1.18, "Hirshfeld_spin": 0.0}, {"part": "F", "count": 2, "distances_Å": {"Nb–F": 1.82}, "Hirshfeld_charge_e": -0.19, "Hirshfeld_spin": 0.0}, {"part": "F", "count": 1, "distances_Å": {"Nb–F": 1.837}, "Hirshfeld_charge_e": -0.21, "Hirshfeld_spin": 0.0}, {"part": "F", "count": 1, "distances_Å": {"Nb–F": 1.847}, "Hirshfeld_charge_e": -0.22, "Hirshfeld_spin": 0.0}, {"part": "F", "count": 1, "distances_Å": {"Nb–F": 1.919}, "Hirshfeld_charge_e": -0.29, "Hirshfeld_spin": 0.0}, {"part": "thf", "count": 1, "distances_Å": {"Nb–O": 4.418}, "Hirshfeld_charge_e": 0.92, "Hirshfeld_spin": 0.99}], "angles_degrees": {"F–Nb–F": [84, 89, 90, 93, 94, 119, 120, 121, 174], "F–Nb–O": [27, 61, 90, 112, 148]}, "zero_point_energy_eV": 3.458, "atoms_Å": "Nb 0.000 0.000 0.000; F 1.229 -0.023 1.342; F 0.308 -1.751 -0.465; F 0.494 0.538 -1.696; F -0.274 1.874 0.310; F -1.748 -0.303 0.410; C 0.437 5.494 -0.026; C 1.289 4.514 -0.846; C 0.296 3.986 -1.867; O -0.999 4.108 -1.282; C -0.935 4.841 -0.066; H 0.391 6.488 -0.498; H 0.796 5.620 1.004; H 2.153 4.992 -1.327; H 1.653 3.683 -0.222; H 0.204 4.611 -2.788; H 0.379 2.940 -2.216; H -1.847 5.461 -0.021; H -1.063 4.030 0.694"}}, {"species": "NbF5(thf)⁻", "spin": "doublet", "⟨S²⟩_in_ωB97M-V": 0.75, "starts_relaxed": {"by the learned potential": 19, "by DFT": 3}, "in_ωB97X-D3(BJ)": {"parts": [{"part": "Nb", "count": 1, "Hirshfeld_charge_e": 0.73, "Hirshfeld_spin": 0.82}, {"part": "F", "count": 1, "distances_Å": {"Nb–F": 1.938}, "Hirshfeld_charge_e": -0.36, "Hirshfeld_spin": 0.05}, {"part": "F", "count": 2, "distances_Å": {"Nb–F": 1.996}, "Hirshfeld_charge_e": -0.39, "Hirshfeld_spin": 0.05}, {"part": "F", "count": 1, "distances_Å": {"Nb–F": 1.91}, "Hirshfeld_charge_e": -0.33, "Hirshfeld_spin": 0.0}, {"part": "F", "count": 1, "distances_Å": {"Nb–F": 1.937}, "Hirshfeld_charge_e": -0.31, "Hirshfeld_spin": 0.0}, {"part": "thf", "count": 1, "distances_Å": {"Nb–O": 2.324}, "Hirshfeld_charge_e": 0.04, "Hirshfeld_spin": 0.03}], "angles_degrees": {"F–Nb–F": [88, 89, 90, 91, 93, 99, 101, 160, 174], "F–Nb–O": [79, 80, 86, 88, 179]}, "zero_point_energy_eV": 3.532, "atoms_Å": "Nb 0.000 0.000 0.000; F 1.238 -1.141 0.960; F -1.594 -1.036 0.609; F -0.035 -0.864 -1.703; F 1.468 1.211 -0.635; F -0.366 1.300 1.388; C -2.372 3.198 0.166; C -1.106 3.628 -0.610; C -0.982 2.572 -1.706; O -1.509 1.383 -1.101; C -2.675 1.783 -0.363; H -3.222 3.875 -0.020; H -2.176 3.172 1.246; H -1.175 4.647 -1.022; H -0.223 3.564 0.041; H -1.602 2.815 -2.591; H 0.050 2.356 -2.008; H -3.531 1.784 -1.062; H -2.837 1.025 0.413"}}], "run_times": ["ωB97X-D3(BJ) relaxations of a neutral species, with its vibrations, and its single points in four functionals and with spin–orbit coupling, and its ions at that structure, its Hartree–Fock orbitals and its dipole in small fields, in PySCF (19 atoms): 1,493 s on 16 vCPUs (AMD EPYC).", "search over the ions' shapes, conformers and spins, with the learned potential OrbMol-v2, 3 runs (6 to 19 atoms): 28 to 113 s each on 4 vCPUs (AMD EPYC).", "ωB97X-D3(BJ) relaxations of a cation, with its vibrations, and its single points in four functionals and with spin–orbit coupling, in PySCF (19 atoms): 1,884 s on 16 vCPUs (AMD EPYC).", "ωB97X-D3(BJ) relaxations of an anion, with its vibrations, and its single points in four functionals and with spin–orbit coupling, in PySCF (19 atoms): 2,171 s on 16 vCPUs (AMD EPYC).", "search over shapes, conformers and spins, with the learned potential OrbMol-v2 (18 atoms): 55 s on 4 vCPUs (AMD EPYC).", "ωB97X-D3(BJ) relaxations of a neutral species, with its vibrations, and its single points in four functionals and with spin–orbit coupling, in PySCF (18 atoms): 2,575 s on 8 vCPUs (AMD EPYC).", "ωB97X-D3(BJ) relaxations of a neutral species, with its vibrations, and its single points in four functionals and with spin–orbit coupling, and its ions at that structure, its Hartree–Fock orbitals and its dipole in small fields, in PySCF, 3 runs (1 to 13 atoms): 14 to 707 s each on 4 vCPUs (AMD EPYC).", "ωB97X-D3(BJ) relaxations of a cation, with its vibrations, and its single points in four functionals and with spin–orbit coupling, in PySCF, 3 runs (1 to 13 atoms): 10 to 1,369 s each on 4 vCPUs (AMD EPYC).", "ωB97X-D3(BJ) relaxations of an anion, with its vibrations, and its single points in four functionals and with spin–orbit coupling, in PySCF, 2 runs (1 to 6 atoms): 13 to 857 s each on 4 vCPUs (AMD EPYC).", "ωB97X-D3(BJ) relaxations of an anion, in PySCF (13 atoms): 40 s on 4 vCPUs (Intel Xeon)."]}